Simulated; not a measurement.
{"formula": "ZrTiMoRh", "space_group": "P4mm", "property": "relaxed structure and formation energy", "method": {"name": "r²SCAN", "program": "dft", "known_error": "On alloys and other crystals with few anions or none in our tests, it missed measured formation enthalpies by 0.05 eV per atom and volumes by 1.5% on average. Its competing phases and elements may have used any of our builds. Put on one zero, their energies agreed within 0.13 meV per atom in nine of ten, but about one magnetic run in fifty ended in another state."}, "notes": ["A learned potential took the relaxation's first steps, and DFT finished it. No distortion of lower symmetry was looked for, except any that an order of spins or orbitals brings, so the crystal may be unstable against one.", "The hull is built from a list of measured and predicted phases of these elements, in the same method. Most of those were relaxed by a learned potential and then loosely by DFT, which in a few left the potential's cell as it was.", "In our tests the cohesive energies of 22 transition metals missed by 0.4 eV per atom on average, and a compound carries its elements' errors in proportion.", "The states at the Fermi level are averaged over about 0.1 eV.", "Our list of phases has no other structure of this formula, so none was compared."], "values": {"formation_energy_eV_per_atom": -0.466, "energy_above_hull_meV_per_atom": 74, "cohesive_energy_eV_per_atom": 5.83, "band_gap_eV": 0.0, "states_at_fermi_level_per_eV_per_atom": 0.85, "unenhanced_sommerfeld_coefficient_mJ_per_K2_per_mol_of_atoms": 2.01, "density_g_per_cm3": 8.43, "volume_Å3_per_atom": 16.63, "magnetic_order": "none", "dimensions_of_bonding": 3, "is_polar": true, "nearest_neighbours_Å": {"Ti–Mo": 2.71, "Ti–Rh": 2.77, "Zr–Rh": 2.82}, "neighbours": {"Zr": "4 Rh at 2.82 Å, 4 Mo at 2.85 Å, 2 Ti at 3.20 and 3.26 Å and 4 Zr at 3.21 Å", "Ti": "4 Mo at 2.71 Å, 4 Rh at 2.77 Å, 2 Zr at 3.20 and 3.26 Å and 4 Ti at 3.21 Å", "Mo": "4 Ti at 2.71 Å, 4 Zr at 2.85 Å, 1 Rh at 3.07 Å and 4 Mo at 3.21 Å", "Rh": "4 Ti at 2.77 Å, 4 Zr at 2.82 Å, 1 Mo at 3.07 Å and 4 Rh at 3.21 Å"}, "lowest_mixture_of_other_formulas": [{"formula": "ZrTiRh", "space_group": "Imma", "share_of_atoms": 0.375, "formation_energy_eV_per_atom": -0.668, "structure_is_from": "Alexandria"}, {"formula": "Ti2Mo2Rh", "space_group": "I4/mmm", "share_of_atoms": 0.312, "formation_energy_eV_per_atom": -0.499, "structure_is_by_analogy": true}, {"formula": "ZrMo2", "space_group": "Fd-3m", "share_of_atoms": 0.188, "formation_energy_eV_per_atom": -0.13, "structure_is_from": "the Materials Project"}, {"formula": "ZrRh", "space_group": "Pnma", "share_of_atoms": 0.125, "formation_energy_eV_per_atom": -0.871, "structure_is_from": "the Materials Project"}], "energy_above_that_mixture_meV_per_atom": 74}, "structure": {"cell": {"a": 3.209, "c": 6.461}, "sites": [["Zr", "1a", 0, 0, 0], ["Ti", "1a", 0, 0, 0.496], ["Mo", "1b", 0.5, 0.5, 0.266], ["Rh", "1b", 0.5, 0.5, 0.741]], "relaxed_in": "r²SCAN", "before_relaxation": {"source": "a calculated one from the Alexandria database", "space_group": "P4mm", "cell": {"a": 3.225, "c": 6.497}, "sites": [["Zr", "1a", 0, 0, 0], ["Ti", "1a", 0, 0, 0.4952], ["Mo", "1b", 0.5, 0.5, 0.2665], ["Rh", "1b", 0.5, 0.5, 0.7393]]}}, "notes_on_the_results": {"notes": ["The formation energy is relative to ω-Zr (lower in r²SCAN than its usual form), ω-Ti (lower in r²SCAN than its usual form), bcc Mo and fcc Rh.", "No lower state came from starting with parallel or opposed spins."]}, "run_times": {"relaxation_and_ground_state": ["The learned potential PET-MAD, first guess at the structure, which DFT may not use (4 atoms): 12 s on 4 vCPUs (Intel Xeon).", "r²SCAN single point, 10 runs: from 6 s (4 atoms, 486 k-points, light settings) to 25 s (8 atoms, 256 k-points, spin-polarised, light settings) on 4 vCPUs (AMD EPYC), summing to 2.1 min.", "r²SCAN relaxation (4 atoms, 512 k-points, 5 steps): 13 s on 4 vCPUs (AMD EPYC).", "r²SCAN relaxation (4 atoms, 3,150 k-points, 5 steps): 12 s on 16 vCPUs (AMD EPYC).", "r²SCAN single point with band energies (4 atoms, 648 k-points, bands at 277 k-points): 36 s on 4 vCPUs (Intel Xeon).", "Together these used 16 vCPU-minutes."]}}